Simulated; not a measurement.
{"material": "amorphous Ta₀.₉Er₀.₁O₂.₄ on GaN", "family": "amorphous insulators on GaN and silicon carbide", "design": {"channel": "GaN", "host": "Ta", "guest": "Er", "share": 0.1, "nitrogen": 0}, "what": "one cell of amorphous Ta₀.₉Er₀.₁O₂.₄", "formula": "Er3Ta27O72", "method": "Quenched from the melt with the learned potential PET-MAD, which also gave the vibrations, and relaxed with its cell in r²SCAN (our DFT code). The gap with vibrations is from one snapshot, so its difference from the gap at rest is noisy. A gap is at Γ. It passes over one filled level for every 20 anions, and up to as many empty ones that are spread over fewer than ten atoms. The optical permittivity is from r²SCAN in VASP.", "check_against_measurements": {"summary": "Barriers for holes were compared with 18 photoemission values from three groups, mostly of simple oxides on GaN. A change of insulator within one group's values was 0.63 eV off, against 1.03 eV for predicting no change, but among the metal oxides alone it was hardly better than predicting no change. Barriers for electrons failed the same check (1.6 eV off, no better than no change), and oxynitrides, the interface's own dipole and the other properties are unchecked.", "properties": {"barrier for holes": {"bar": "missed, with an error in a change of 0.63 eV, where 0.5 was allowed and predicting no change gives 1.03", "least_change_taken_as_resolved": "0.65 eV"}}, "failed": {"barrier for electrons": "an error in a change of 1.63 eV, against a bar of 0.50 and 1.60 for predicting no change"}}, "known_limit": "Against 12 measured cases on GaN and SiC, ten of this method's conduction edges were within about 0.8 eV, as often high as low. MgO's was about 3 eV too low, and that of an oxide of Al and Ti 1.5 eV too high. So a change in the barrier for electrons between insulators was no better than predicting none. Where our DFT code holds a lanthanide's 4f shell in the core, it uses pslibrary's PAW files with an added f projector. That projector was set by agreement with VASP, so a repeat in VASP isn't wholly independent.", "caveats": ["The learned potential treated Er as Y. DFT has Er with its 4f shell in the core, so the edges leave out any 4f levels.", "By our own rule, a cell is partly crystallised if its cations' strongest Bragg peak is over half a perfect crystal's. Glassy ones have 0.15 to 0.4 of it, and some lie between.", "The hybrid's gaps of these glasses can miss those of real films by about 2 eV either way. Silica's is 9.9 eV against a measured 8.9 (Afanas'ev and Stesmans, 2000), and MgO's barriers on GaN are 2.3 eV for holes and 0.1 for electrons, against a measured 1.2 and 2.8 (Supardan and colleagues, 2019)."], "quench_ps": 13.8, "partly_crystallised": false, "density_g_cm3": 7.183, "optical_permittivity_zz": 3.7, "gap_ev": {"r2scan": 4.037, "hse06": 5.119, "dielectric_dependent_pbe0": 6.077, "dielectric_dependent_pbe0_with_vibrations": 5.809}, "cations": {"Er": {"anions_around": 7.667, "median_bond_angstrom": 2.321}, "Ta": {"anions_around": 5.481, "median_bond_angstrom": 1.945}}, "largest_force_left_ev_angstrom": 0.029, "structure_from_learned_potential": {"lattice_angstrom": [[11.62, 0.0, 0.0], [0.0, 11.62, 0.0], [0.0, 0.0, 11.62]], "sites_fractional": [["O", 0.8477, 0.0224, 0.0464], ["Ta", 0.53, 0.9709, 0.0991], ["Ta", 0.8858, 0.5045, 0.7084], ["O", 0.2114, 0.0023, 0.3085], ["Ta", 0.0631, 0.7147, 0.0932], ["O", 0.1376, 0.4166, 0.9765], ["O", 0.919, 0.8073, 0.5867], ["Ta", 0.7525, 0.9646, 0.3563], ["O", 0.5819, 0.3287, 0.9293], ["O", 0.8416, 0.8391, 0.3213], ["Ta", 0.1621, 0.1503, 0.2484], ["O", 0.8176, 0.8618, 0.892], ["O", 0.2601, 0.0062, 0.8636], ["O", 0.3867, 0.4422, 0.0164], ["O", 0.8495, 0.3198, 0.2294], ["Ta", 0.2907, 0.9069, 0.2024], ["O", 0.4718, 0.3, 0.1863], ["O", 0.8379, 0.9936, 0.4964], ["Ta", 0.9746, 0.9732, 0.5933], ["O", 0.9405, 0.5445, 0.5641], ["O", 0.7457, 0.7072, 0.0812], ["Ta", 0.8006, 0.5585, 0.1073], ["O", 0.4566, 0.9479, 0.2525], ["O", 0.8321, 0.086, 0.2716], ["O", 0.614, 0.8751, 0.413], ["O", 0.0558, 0.7043, 0.2476], ["O", 0.2432, 0.0762, 0.1097], ["O", 0.0959, 0.1811, 0.3967], ["O", 0.6777, 0.9405, 0.1843], ["O", 0.3603, 0.6447, 0.8585], ["Ta", 0.2207, 0.7925, 0.5565], ["O", 0.031, 0.1703, 0.163], ["Ta", 0.6173, 0.4118, 0.5537], ["O", 0.0819, 0.8024, 0.9074], ["O", 0.3214, 0.7854, 0.3059], ["O", 0.7737, 0.4667, 0.9845], ["O", 0.2006, 0.6374, 0.0183], ["Ta", 0.4847, 0.7888, 0.3631], ["O", 0.0266, 0.4949, 0.7927], ["Ta", 0.7779, 0.7563, 0.6445], ["O", 0.4139, 0.5051, 0.2514], ["O", 0.5461, 0.7052, 0.2398], ["O", 0.6161, 0.8946, 0.9838], ["O", 0.631, 0.0977, 0.38], ["O", 0.5116, 0.6466, 0.4399], ["Ta", 0.5571, 0.5462, 0.3083], ["Ta", 0.7464, 0.2896, 0.9195], ["O", 0.9727, 0.9571, 0.7519], ["O", 0.7358, 0.168, 0.8328], ["Ta", 0.8635, 0.1631, 0.1334], ["Ta", 0.2692, 0.5103, 0.938], ["O", 0.5108, 0.406, 0.413], ["Ta", 0.5246, 0.1406, 0.4837], ["O", 0.9206, 0.2746, 0.9913], ["O", 0.9586, 0.591, 0.0631], ["Ta", 0.0059, 0.2616, 0.5059], ["O", 0.1144, 0.2252, 0.8445], ["O", 0.8668, 0.5597, 0.2789], ["Ta", 0.022, 0.3473, 0.8839], ["O", 0.2901, 0.4623, 0.7802], ["O", 0.0805, 0.35, 0.6105], ["O", 0.3916, 0.8916, 0.0558], ["O", 0.4341, 0.8899, 0.7921], ["O", 0.1111, 0.6942, 0.4844], ["Ta", 0.205, 0.1191, 0.9482], ["Ta", 0.3904, 0.579, 0.7053], ["O", 0.1171, 0.9253, 0.5329], ["O", 0.248, 0.2831, 0.2336], ["Er", 0.2797, 0.8179, 0.9027], ["O", 0.6634, 0.5062, 0.1931], ["Ta", 0.3704, 0.3572, 0.3234], ["Ta", 0.9752, 0.9184, 0.9148], ["O", 0.6634, 0.8676, 0.6739], ["Er", 0.139, 0.5066, 0.5237], ["Ta", 0.8553, 0.4115, 0.3544], ["Ta", 0.4629, 0.2851, 0.0289], ["O", 0.496, 0.4682, 0.6448], ["O", 0.5078, 0.1176, 0.0479], ["O", 0.8695, 0.3556, 0.7978], ["O", 0.7257, 0.2199, 0.0701], ["Ta", 0.766, 0.8677, 0.0479], ["O", 0.9419, 0.8313, 0.0713], ["O", 0.2865, 0.6192, 0.5911], ["Ta", 0.4983, 0.8657, 0.6578], ["O", 0.7442, 0.6828, 0.5166], ["O", 0.8475, 0.2969, 0.4816], ["O", 0.1841, 0.8421, 0.1029], ["O", 0.3829, 0.833, 0.5226], ["Er", 0.9338, 0.6985, 0.4001], ["O", 0.7035, 0.472, 0.4187], ["O", 0.4982, 0.6999, 0.6771], ["O", 0.9901, 0.1329, 0.6048], ["O", 0.3276, 0.2325, 0.9551], ["O", 0.3996, 0.2061, 0.4087], ["O", 0.7344, 0.4477, 0.6543], ["O", 0.0154, 0.4069, 0.3941], ["O", 0.8169, 0.6435, 0.7582], ["O", 0.2171, 0.7998, 0.7091], ["O", 0.6002, 0.2528, 0.5739], ["O", 0.2667, 0.4207, 0.4224], ["O", 0.4897, 0.0229, 0.5842], ["O", 0.0558, 0.0459, 0.9688]]}, "structure_after_r2scan": {"lattice_angstrom": [[11.696, 0.138, 0.175], [0.138, 12.004, -0.025], [0.175, -0.025, 10.772]], "sites_fractional": [["O", 0.8404, 0.0073, 0.0181], ["Ta", 0.5234, 0.9664, 0.093], ["Ta", 0.8615, 0.5118, 0.7182], ["O", 0.197, 0.0081, 0.3221], ["Ta", 0.0525, 0.7114, 0.0937], ["O", 0.1394, 0.405, 0.9483], ["O", 0.9223, 0.8126, 0.6135], ["Ta", 0.7643, 0.9614, 0.353], ["O", 0.5886, 0.3075, 0.915], ["O", 0.8357, 0.8252, 0.3348], ["Ta", 0.179, 0.1605, 0.2555], ["O", 0.832, 0.8489, 0.8694], ["O", 0.2191, 0.9856, 0.8544], ["O", 0.376, 0.4183, 0.9726], ["O", 0.859, 0.2942, 0.2267], ["Ta", 0.2782, 0.9112, 0.2129], ["O", 0.4846, 0.3169, 0.1719], ["O", 0.847, 0.994, 0.4995], ["Ta", 0.9832, 0.9685, 0.5907], ["O", 0.93, 0.5345, 0.5629], ["O", 0.7398, 0.7053, 0.0699], ["Ta", 0.7972, 0.5577, 0.1067], ["O", 0.4463, 0.947, 0.2639], ["O", 0.8574, 0.0582, 0.2518], ["O", 0.6183, 0.8803, 0.4196], ["O", 0.0392, 0.6932, 0.2591], ["O", 0.2448, 0.0672, 0.1129], ["O", 0.1571, 0.2022, 0.4242], ["O", 0.6739, 0.9346, 0.1813], ["O", 0.3625, 0.6406, 0.8685], ["Ta", 0.2256, 0.7731, 0.5232], ["O", 0.0434, 0.1907, 0.1875], ["Ta", 0.6066, 0.4256, 0.556], ["O", 0.083, 0.8065, 0.9155], ["O", 0.2935, 0.8005, 0.3468], ["O", 0.7767, 0.4529, 0.9889], ["O", 0.1857, 0.6224, 0.0227], ["Ta", 0.4865, 0.8114, 0.3755], ["O", 0.0027, 0.5041, 0.8005], ["Ta", 0.7813, 0.7723, 0.687], ["O", 0.3754, 0.509, 0.2342], ["O", 0.4897, 0.7265, 0.2166], ["O", 0.6127, 0.8909, 0.9674], ["O", 0.6501, 0.0964, 0.389], ["O", 0.5271, 0.6628, 0.429], ["Ta", 0.5122, 0.5769, 0.2783], ["Ta", 0.7553, 0.2772, 0.9039], ["O", 0.9799, 0.9799, 0.7627], ["O", 0.7539, 0.1634, 0.8047], ["Ta", 0.8928, 0.1465, 0.1098], ["Ta", 0.2578, 0.5111, 0.9198], ["O", 0.5067, 0.4423, 0.402], ["Ta", 0.5375, 0.1523, 0.4916], ["O", 0.933, 0.2665, 0.9696], ["O", 0.947, 0.6024, 0.049], ["Ta", 0.0341, 0.2624, 0.5206], ["O", 0.1177, 0.2065, 0.8318], ["O", 0.8642, 0.5358, 0.2742], ["Ta", 0.0278, 0.3413, 0.8467], ["O", 0.2465, 0.5126, 0.7408], ["O", 0.0804, 0.3468, 0.6566], ["O", 0.3818, 0.8966, 0.0551], ["O", 0.4242, 0.9043, 0.8114], ["O", 0.0991, 0.6806, 0.5028], ["Ta", 0.1999, 0.1117, 0.9398], ["Ta", 0.3846, 0.6205, 0.6882], ["O", 0.1225, 0.9024, 0.532], ["O", 0.2688, 0.2841, 0.2167], ["Er", 0.2769, 0.8138, 0.9028], ["O", 0.6448, 0.536, 0.1936], ["Ta", 0.3703, 0.3665, 0.324], ["Ta", 0.9768, 0.927, 0.9261], ["O", 0.6621, 0.8831, 0.695], ["Er", 0.1466, 0.5071, 0.5604], ["Ta", 0.871, 0.3869, 0.3571], ["Ta", 0.4597, 0.2774, 0.0126], ["O", 0.4797, 0.4963, 0.6498], ["O", 0.5082, 0.112, 0.0541], ["O", 0.8678, 0.3529, 0.7759], ["O", 0.7487, 0.1993, 0.0602], ["Ta", 0.7594, 0.8578, 0.0363], ["O", 0.9303, 0.8297, 0.0815], ["O", 0.307, 0.6232, 0.5306], ["Ta", 0.5019, 0.8882, 0.6697], ["O", 0.7537, 0.6919, 0.5498], ["O", 0.8779, 0.2694, 0.4851], ["O", 0.1803, 0.8304, 0.1196], ["O", 0.3988, 0.8535, 0.5264], ["Er", 0.9195, 0.6819, 0.4227], ["O", 0.7246, 0.4309, 0.4327], ["O", 0.5014, 0.7244, 0.678], ["O", 0.0204, 0.1189, 0.5905], ["O", 0.3331, 0.1992, 0.9367], ["O", 0.4232, 0.2205, 0.4024], ["O", 0.7062, 0.4625, 0.6798], ["O", 0.0311, 0.3961, 0.4049], ["O", 0.8016, 0.6451, 0.7914], ["O", 0.2588, 0.7644, 0.6959], ["O", 0.5909, 0.2732, 0.5848], ["O", 0.2654, 0.4087, 0.4448], ["O", 0.4912, 0.0422, 0.5998], ["O", 0.0374, 0.0595, 0.006]]}, "run_times": ["r²SCAN and HSE06 on the channel's crystal in our DFT code (4 atoms): 11 s on 16 vCPUs (Intel Xeon).", "melt, quench and vibrations of the glass with PET-MAD, 6 runs (102 atoms): 1,418 to 2,012 s each on 4 vCPUs (AMD EPYC).", "r²SCAN relaxation of the glass in our DFT code, 6 runs (102 atoms): 245 to 783 s each on 16 vCPUs (AMD EPYC, Intel Xeon).", "levels of the glass in our DFT code, once with HSE06 and twice with dielectric-dependent PBE0, 6 runs (102 atoms): 231 to 767 s each on 16 vCPUs (AMD EPYC, Intel Xeon).", "melt and quench of the insulator on the channel with PET-MAD, 10 runs (279 atoms): 890 to 1,611 s each on 16 vCPUs (AMD EPYC, Intel Xeon).", "r²SCAN relaxation of the stack in our DFT code, 10 runs (369 atoms): 392 to 779 s each on 16 vCPUs (AMD EPYC, Intel Xeon)."]}